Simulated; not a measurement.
{"formula": "KCd4P3", "space_group": "R-3m", "property": "effective masses", "method": {"name": "r²SCAN without spin–orbit coupling or phonons, as the bare bands' conductivity masses, averaged over each edge's carriers at 300 K", "program": "The DFT code and BoltzTraP2 26.3.1"}, "notes": ["A carrier's mass is the harmonic mean over directions.", "The distance to the next band is the least at one k-point, among the states within 0.1 eV of the edge.", "Spin–orbit coupling splits a degenerate valence top, and can make the holes' density-of-states mass lighter."], "caution": "Some of these results are doubtful; see the notes after them.", "values": {"electron_mass_mₑ": 0.095, "electron_masses_by_direction_mₑ": {"in the ab plane": 0.07, "along c": 0.33}, "electron_density_of_states_mass_mₑ": 0.1, "effective_density_of_conduction_states_at_300_K_per_cm3": 8.2e+17, "conduction_bottom_at": "Γ", "distance_to_the_next_conduction_band_eV": 0.75, "hole_mass_mₑ": 0.48, "hole_masses_by_direction_mₑ": {"in the ab plane": 0.35, "along c": 1.9}, "hole_density_of_states_mass_mₑ": 0.96, "effective_density_of_valence_states_at_300_K_per_cm3": 2.4e+19, "valence_top_at": "Γ", "distance_to_the_next_valence_band_eV": 0.0}, "structure": {"cell": {"a": 4.366, "c": 35.675}, "sites": [["K", "3a", 0, 0, 0], ["Cd", "6c", 0, 0, 0.1982], ["Cd", "6c", 0, 0, 0.409], ["P", "3b", 0, 0, 0.5], ["P", "6c", 0, 0, 0.2706]], "relaxed_in": "r²SCAN", "starting_structure": "a measured one from the Crystallography Open Database"}, "ground_state": {"method": "r²SCAN", "program": "dft", "energy_above_hull_meV_per_atom": 0, "magnetic_order": "none"}, "notes_on_the_results": {"notes": ["Two bands meet at the valence top.", "The gap of these bands, 0.34 eV, is well under HSE06's with spin–orbit coupling, 0.60, so a light band's mass is probably too light.", "The remaining notes are on the crystal's structure and ground state.", "In r²SCAN, a gap as narrow as this crystal's is often half the real one, or less."], "on_the_method": {"known_error": "These bands' gap is far from HSE06's, which our tests don't cover, and a light band's mass can then be off by a factor of two or more."}}, "run_times": {"this_property": ["r²SCAN single point with band energies, 4 runs (8 atoms, 121 k-points): from 12 s (bands at 66 k-points) to 18 s (bands at 93 k-points) on 4 vCPUs (AMD EPYC), summing to 59 s.", "r²SCAN single point with band energies, 2 runs (8 atoms, 121 k-points, bands at 320 k-points): 13 to 14 s each on 16 vCPUs (AMD EPYC).", "BoltzTraP2, band interpolation and Boltzmann transport (8 atoms, 6 bands, 270 irreducible k-points): 24 s on 4 vCPUs (Intel Xeon).", "Together these used 13 vCPU-minutes."]}}